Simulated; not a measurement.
{"formula": "SrFe2(P2O7)2", "space_group": "P-1", "property": "band gap", "method": {"name": "HSE06, without phonons or spin–orbit coupling", "program": "dft", "known_error": "In our tests on 44 magnetic insulators of 3d metals, HSE06 missed the measured gap, mostly an edge of absorption, by 0.7 eV on average, and was usually too wide."}, "notes": ["The least direct gap is taken within one spin.", "Excitations within a partly filled d shell can absorb light far below this gap.", "Coordinates of k are in the reciprocal axes of the conventional cell.", "The remaining notes are on the crystal's structure and ground state.", "r²SCAN+U can choose the wrong magnetic order, or give one to a crystal that really has none."], "structure": {"cell": {"a": 4.815, "b": 7.147, "c": 7.847, "alpha": 89.92, "beta": 87.62, "gamma": 72.84}, "sites": [["Sr", "1a", 0, 0, 0], ["Fe", "1b", 0, 0, 0.5], ["Fe", "1e", 0.5, 0.5, 0], ["P", "2i", 0.0362, 0.3794, 0.2446], ["P", "2i", 0.3815, 0.2307, 0.7012], ["O", "2i", 0.0895, 0.1932, 0.3444], ["O", "2i", 0.1116, 0.6473, 0.9202], ["O", "2i", 0.1793, 0.1008, 0.7077], ["O", "2i", 0.1897, 0.4473, 0.6509], ["O", "2i", 0.313, 0.4331, 0.2084], ["O", "2i", 0.3821, 0.8203, 0.4358], ["O", "2i", 0.4918, 0.2401, 0.8821]], "relaxed_in": "r²SCAN+U (U = 2.5 eV on Fe)", "starting_structure": "a measured one from the Crystallography Open Database"}, "values": {"band_gap_eV": 3.93, "gap_type": "between opposite spins", "valence_top_at": "zone-boundary point k = (0.5, 0, 0)", "conduction_bottom_at": "zone-boundary point k = (0.5, 0.5, 0.5)", "least_direct_gap_eV": 4.03, "least_direct_gap_at": "zone-boundary point k = (0.5, 0.5, 0.5)", "sizes_of_the_largest_moments_within_atomic_spheres_μB": {"Fe": 4.1}}, "ground_state": {"method": "r²SCAN+U", "program": "dft", "energy_above_hull_meV_per_atom": 0, "band_gap_eV": 2.82, "magnetic_order": "ferrimagnetic"}, "notes_on_the_results": {"notes": ["The valence top is in the spin of the negative moments, and the conduction bottom in the other.", "The remaining notes are on the crystal's structure and ground state.", "Its opposed Fe moments are equal, as in an antiferromagnet, and it counts as ferrimagnetic only because no symmetry relates their sites."]}, "run_times": {"this_property": ["HSE06 single point with band energies (21 atoms, 30 k-points, bands at 7 k-points, spin-polarised): 2.9 min on 16 vCPUs (AMD EPYC)."]}}